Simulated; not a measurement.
{"formula": "RbFeMo2O8", "space_group": "P-3m1", "property": "the optical frequencies, with the atoms that move in each", "method": {"name": "lattice dynamics at Γ, starting from the crystal as relaxed in HSE06+D3", "program": "our DFT code", "as_run": ["Our DFT code calculated the vibrations at Γ by perturbation theory in HSE06+D3, for the relaxed crystal, in its magnetic order and averaged over that order's domains. The force constants come from a coarser k-mesh than usual, on which soft polar vibrations come out too soft."], "in_general": "The harmonic frequencies at the zone centre of the primitive cell are calculated in the ground state's own method and magnetic order, for a metal or an insulator. They leave out the longitudinal shift, anharmonicity and the rest of the zone, so they can't show that a crystal is stable. Against 15 or more crystals' measurements, r²SCAN's and HSE06's highest frequency was typically 2 or 3% off, more if soft. Our DFT code gives the force constants, or VASP the forces on displaced atoms, from which our own scripts take them. The scripts impose the crystal's symmetry and the acoustic sum rule, and find the modes."}, "caution": "Some of these results are doubtful; see the notes after them.", "values": {"lowest_optical_vibration_at_Γ_in_cm⁻¹": null, "highest_vibration_at_Γ_without_the_longitudinal_shift_in_cm⁻¹": null}, "structure": {"cell": {"a": 5.665, "c": 7.354}, "sites": [["Rb", "1a", 0, 0, 0], ["Fe", "1b", 0, 0, 0.5], ["Mo", "2d", "1/3", "2/3", 0.2648], ["O", "2d", "1/3", "2/3", 0.0327], ["O", "6i", 0.1626, 0.8374, 0.34]], "relaxed_in": "HSE06+D3", "starting_structure": "a calculated one from the Materials Project"}, "notes_on_the_results": {"notes": ["Our DFT code calculated the vibrations at Γ by perturbation theory in HSE06+D3, for the relaxed crystal, in its magnetic order and averaged over that order's domains. The force constants come from a coarser k-mesh than usual, on which soft polar vibrations come out too soft.", "This tool's values are printed only as calculated, and are too unsure to count as results. It has a soft vibration that may be polar, which may need a finer k-mesh than is used for a cell of this size.", "Optical vibrations at Γ in cm⁻¹, each with the element that has the largest share of its kinetic energy: 34i (100% O), 63 (×2, 73% O), 67 (×2, 78% Rb), 118 (80% Rb), 128 (100% O), 148 (×2, 93% O), 155 (×2, 70% O), 162 (76% Mo), 234 (×2, 75% Fe), 269 (56% Fe), 304 (×2, 96% O), 347 (×2, 93% O), 356 (×2, 84% O), 369 (64% O), 374 (95% O), 374 (×2, 72% O), 790 (×2, 79% O), 819 (×2, 79% O), 907 (83% O), 984 (81% O), 1009 (97% O), 1023 (100% O). In a polar crystal these are the transverse frequencies.", "An imaginary frequency means that in HSE06+D3 the crystal would distort along that vibration. Moving the atoms along the vibration at 34i cm⁻¹ would lower the space group to P-3.", "By site, the lowest vibration's kinetic energy is 100% O2.", "With an imaginary vibration, no element's frequency in step with its copies is given, nor the root mean square of all."], "on_the_method": {"caveats": ["D3's coefficients change steeply with this crystal's size, which may have given it a false cell, energy, modulus or magnetic order."]}}, "run_times": {"this_calculation": ["Our DFT code, HSE06+D3 DFPT Γ-point phonons with their ground state (24 atoms, 12 k-points, spin-polarised): 82 min on 32 vCPUs (Intel Xeon)."]}}